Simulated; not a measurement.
{"formula": "Ca3MnO4", "space_group": "C2/m", "property": "electronic permittivity and Born charges", "method": {"name": "HSE06 perturbation theory, with the ions held, on the structure from r²SCAN+U (U = 1.7 eV on Mn), in its magnetic order and averaged over that order's domains", "program": "dft", "known_error": "In our tests of HSE06 on 15 magnetic insulators, beside four in which it gave no value or didn't finish, the electronic permittivity was typically 6% from the measured one, and no crystal's mean error was much over 10%, except in two compounds of Eu, whose values were 20 and 51% too high."}, "notes": ["The indices and the reflectance, at normal incidence, hold well below the gap and above the vibrations, and the polarisability is by Clausius and Mossotti's relation. A single permittivity is a mean over directions, and the single index and the reflectance follow from the mean electronic permittivity. The principal indices are listed lowest first, and the birefringence is their spread.", "Tensors have x along a and y in the plane of a and b, and a Born tensor is that of the atom at its site's listed position, with a row for each direction of the field. An element's sites are numbered in the structure's order.", "The structure's stability wasn't tested in HSE06.", "The remaining notes are on the crystal's structure and ground state.", "In our tests on oxides of divalent Mn or Ni, the gap in r²SCAN with a U was mostly too narrow, by up to 1.8 eV.", "r²SCAN+U can choose the wrong magnetic order, or give one to a crystal that really has none."], "values": {"electronic_permittivity": 3.59, "refractive_index": 1.9, "principal_refractive_indices": [1.889, 1.896, 1.901], "birefringence": 0.011, "reflectance_below_the_gap": 0.096, "electronic_polarisability_Å3_per_formula_unit": 11.5, "electronic_permittivity_tensor": [[3.58, 0, 0.01], [0, 3.61, 0], [0.01, 0, 3.59]], "born_charges_e": [{"site": "Ca1", "mean": 2.34, "tensor": [[2.22, 0, -0.11], [0, 2.31, 0], [-0.1, 0, 2.48]]}, {"site": "Ca2", "mean": 2.36, "tensor": [[2.46, 0, 0.03], [0, 2.31, 0], [0.03, 0, 2.31]]}, {"site": "Mn", "mean": 2.29, "tensor": [[2.17, 0, 0.06], [0, 2.45, 0], [0.06, 0, 2.23]]}, {"site": "O1", "mean": -2.34, "tensor": [[-2.35, 0, 0.04], [0, -2.41, 0], [0.05, 0, -2.25]]}, {"site": "O2", "mean": -2.33, "tensor": [[-2.31, 0, -0.04], [0, -2.28, 0], [-0.05, 0, -2.42]]}]}, "structure": {"cell": {"a": 11.007, "b": 3.331, "c": 5.77, "beta": 99.89}, "sites": [["Ca", "2a", 0, 0, 0], ["Ca", "4i", 0.2489, 0, 0.7458], ["Mn", "2d", 0, 0.5, 0.5], ["O", "4i", 0.1198, 0, 0.3805], ["O", "4i", 0.3754, 0, 0.131]], "relaxed_in": "r²SCAN+U (U = 1.7 eV on Mn)", "starting_structure": "a calculated one from the Materials Project"}, "ground_state": {"method": "r²SCAN+U", "program": "dft", "energy_above_hull_meV_per_atom": 20, "magnetic_order": "antiferromagnetic"}, "run_times": {"this_property": ["HSE06 single point (16 atoms, 18 k-points, spin-polarised): 29 s on 16 vCPUs (AMD EPYC).", "HSE06 DFPT permittivity and Born charges with their ground state (16 atoms, 18 k-points, further k-points of its own for the field's response, spin-polarised): 6.8 min on 16 vCPUs (AMD EPYC).", "Together these used 1.9 vCPU-hours."]}}